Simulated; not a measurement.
{"formula": "CaPtO3", "space_group": "Cmcm", "property": "the elastic constants, and the bulk, shear and Young's moduli", "method": {"name": "small strains, starting from the crystal as relaxed in optB88-vdW", "program": "VASP 6.6.1", "run_in": "optB88-vdW", "as_run": ["VASP strained the relaxed crystal, in optB88-vdW."], "in_general": "The cell is strained slightly along each independent direction, its atoms are relaxed, and the elastic constants are read from the stresses, in the ground state's own method and magnetic order. The moduli are Hill's means for a dense polycrystal at 0 K. They say how a perfect crystal gives at first, and nothing of when it yields or breaks. Our DFT code, VASP or ABINIT gives the forces and stresses, and our own scripts fit the constants to them. Outside our DFT code they also relax the atoms, and they correct VASP's stress for its cutoff."}, "notes": ["VASP strained the relaxed crystal, in optB88-vdW."], "values": {"bulk_modulus_in_GPa": 158, "shear_modulus_in_GPa": 74, "Young's_modulus_in_GPa": 191}, "structure": {"cell": {"a": 3.171, "b": 9.909, "c": 7.399}, "sites": [["Ca", "4c", 0, 0.2499, 0.25], ["Pt", "4a", 0, 0, 0], ["O", "4c", 0, 0.9152, 0.25], ["O", "8f", 0, 0.3706, 0.5472]], "relaxed_in": "optB88-vdW", "starting_structure": "a measured one from the Crystallography Open Database"}, "notes_on_the_results": {"notes": ["Elastic constants in GPa (atoms relaxed under strains of about 1%, x along a and y in the plane of a and b): C₁₁ = 339, C₁₂ = 95.6, C₁₃ = 65.2, C₂₂ = 218, C₂₃ = 122, C₃₃ = 309, C₄₄ = 67.3, C₅₅ = 45.2, C₆₆ = 85.3.", "A polycrystal, by Hill's mean: bulk modulus 158 GPa, shear modulus 73.7 GPa, Young's modulus 191 GPa, Poisson's ratio 0.30."]}, "run_times": {"this_calculation": ["The learned potential PET-OMat, finite-difference Hessian to precondition DFT's relaxation, 7 runs (10 atoms): 7 to 10 s each on 4 vCPUs, summing to 58 s.", "VASP, optB88-vdW relaxation in a fixed cell for the elastic constants, 7 runs (10 atoms, 162 k-points): from 93 s (2 steps) to 5.3 min (3 steps) on 16 vCPUs, summing to 23 min.", "Together these used 6.2 vCPU-hours."]}}